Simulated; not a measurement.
{"formula": "K4CaNp3O12", "space_group": "Im-3m", "property": "lattice thermal conductivity", "of": {"temperature_K": 300}, "method": {"name": "the phonons' Boltzmann equation with three-phonon, four-phonon and isotope scattering but none by spins, and wave-like tunnelling between branches, on forces from r²SCAN", "program": "The DFT code, phono3py 4.13 and FourPhonon 1.3, with our own scripts for the force constants"}, "notes": ["The crystal is taken as perfectly ordered, and any mixing of its elements on one kind of site, as in a solid solution, would usually lower the conductivity, and greatly if their masses differ widely.", "The conductivity is a mean over directions, for the perfect lattice as it is at 0 K, whether or not that survives to this temperature.", "The force constants were fitted to the forces in 18 randomly displaced supercells, with Born charges found by perturbation theory with PBEsol+U, on the crystal as relaxed in that, with a U of 4 eV on Np.", "The forces are those of the antiferromagnetic state that was calculated, at 0 K. Heat that the spins carry is left out, and so is their scattering of phonons. That scattering would lower the lattice's part, above all where the spins are disordered. In our test at 300 K, MnF₂, MnO and MnTe, and NiO and Fe₂O₃ with a U, came out at 0.7 to 1.4 times their measured conductivities, but Cr₂O₃ at 3.4 times.", "The strongest bonds set the cubic forces' share, which says little of a loosely held atom.", "The carriers' medians are weighted by the heat that each mode carries, and that of the free path needn't be the product of the other two. These medians follow whichever modes still carry the heat, so more scattering can raise them.", "Branches are counted from the lowest at each wavevector.", "The phonons' mesh has 343 wavevectors, and a listed mode's share of the heat is that of all its equivalent wavevectors together. The modes nearest Γ also stand for the longer waves that the mesh misses, so their shares, and those of the lowest frequencies, depend on the mesh. The four-phonon rates are sampled at random, so the lifetime and share of a mode that is scattered mostly that way can be far off.", "Tunnelling between branches is in the conductivity, and is left out of the shares of the heat and of the medians.", "An element's sites are numbered in the order in which the structure lists them.", "The heat capacity and the diffusivity too are the vibrations' alone.", "Np is taken as one isotope, and the defects that radioactive decay leaves in a real crystal, which lower its conductivity, are left out.", "Wavevectors q are in the reciprocal axes of the conventional cell.", "The vibrations are calculated without spin–orbit coupling, which can shift them with such heavy atoms.", "We haven't tested the vibrations of any compound of Np, Pu, Am or Cm against measurement.", "The remaining notes are on the crystal's structure and ground state.", "A partly filled 5f shell has several states in r²SCAN, and a calculation can end in one that is up to 0.1 eV per atom above the lowest, with another gap and another ranking of the magnetic orders.", "The ground state's moments on neptunium are the spins alone, without the orbital moments that spin–orbit coupling brings. The real moments on neptunium, and their order, may be quite different, or they may vanish.", "r²SCAN puts the filled 5f levels of neptunium too high and the empty ones too low, so the real gap may be much wider than r²SCAN's, as it was by 1.5 to 2 eV in our tests of three dioxides.", "With spin–orbit coupling a gap in r²SCAN is usually too narrow, so it needn't be nearer the real one than the gap without.", "r²SCAN can choose the wrong magnetic order, or give one to a crystal that really has none."], "caution": "Some of these results are doubtful; see the notes after them.", "values": {"conductivity_W_per_m_K": 1.8, "isotopically_pure_conductivity_W_per_m_K": 1.8, "conductivity_in_100_nm_grains_W_per_m_K": 1.7, "frequency_below_which_heat_is_carried_in_100_nm_grains_cm-1": {"50%": 80, "90%": 415}, "percent_of_heat_by_the_lowest_three_branches_in_100_nm_grains": 34, "lattice_thermal_diffusivity_mm2_per_s": 0.79, "isochoric_heat_capacity_MJ_per_m3_K": 2.27, "heat_carriers": {"median_free_path_nm": 2.0, "median_speed_km_per_s": 2.9, "median_lifetime_ps": 0.87, "percent_of_heat_capacity_that_carries_half_the_heat": 3.5}, "frequency_below_which_heat_is_carried_cm-1": {"50%": 71, "90%": 408}, "percent_of_heat_by_frequency_cm-1": {"0 to 100": 62, "100 to 200": 12, "200 to 300": 8, "300 to 400": 7, "400 to 500": 5, "500 to 600": 3, "over 600": 3}, "percent_of_heat_by_branch": {"1": 8, "2": 21, "3": 7, "4": 3, "5": 14, "6": 8, "7 to 60": 40}, "modes_that_carry_the_most_heat": [{"branch": 5, "at": "q = (1/7, 1/7, 0)", "equivalent_wavevectors": 12, "frequency_cm-1": 42, "speed_km_per_s": 5.2, "lifetime_ps": 5.6, "percent_of_heat": 10.5}, {"branch": 2, "at": "q = (1/7, 1/7, 0)", "equivalent_wavevectors": 12, "frequency_cm-1": 30, "speed_km_per_s": 3.6, "lifetime_ps": 8.2, "percent_of_heat": 7.4}, {"branch": 2, "at": "q = (2/7, 1/7, 1/7)", "equivalent_wavevectors": 24, "frequency_cm-1": 44, "speed_km_per_s": 3.2, "lifetime_ps": 5.2, "percent_of_heat": 5.5}, {"branch": 1, "at": "q = (1/7, 1/7, 0)", "equivalent_wavevectors": 12, "frequency_cm-1": 21, "speed_km_per_s": 2.6, "lifetime_ps": 5.5, "percent_of_heat": 2.5}, {"branch": 6, "at": "q = (2/7, 1/7, 1/7)", "equivalent_wavevectors": 24, "frequency_cm-1": 71, "speed_km_per_s": 4.6, "lifetime_ps": 1.1, "percent_of_heat": 2.4}, {"branch": 6, "at": "q = (3/7, 1/7, 0)", "equivalent_wavevectors": 24, "frequency_cm-1": 91, "speed_km_per_s": 3.4, "lifetime_ps": 1.6, "percent_of_heat": 1.7}, {"branch": 2, "at": "q = (3/7, 1/7, 0)", "equivalent_wavevectors": 24, "frequency_cm-1": 44, "speed_km_per_s": 2.1, "lifetime_ps": 4.0, "percent_of_heat": 1.6}, {"branch": 2, "at": "q = (3/7, 2/7, 1/7)", "equivalent_wavevectors": 48, "frequency_cm-1": 66, "speed_km_per_s": 2.5, "lifetime_ps": 1.4, "percent_of_heat": 1.5}], "heat_capacity_weighted_anharmonic_linewidth_percent_of_frequency": 7.2, "that_linewidth_without_four_phonon_scattering_percent": 4.1, "cubic_forces_at_classical_thermal_displacements_percent_of_harmonic": 14, "four_phonon_percent_of_heat_carrying_phonons_scattering": 23, "tunnelling_percent_of_conductivity": 32}, "structure": {"cell": {"a": 8.535}, "sites": [["K", "8c", 0.25, 0.25, 0.25], ["Ca", "2a", 0, 0, 0], ["Np", "6b", 0, 0.5, 0.5], ["O", "12d", 0.25, 0, 0.5], ["O", "12e", 0.2742, 0, 0]], "relaxed_in": "r²SCAN", "starting_structure": "a calculated one from the Alexandria database"}, "ground_state": {"method": "r²SCAN", "program": "dft", "energy_above_hull_meV_per_atom": 0, "magnetic_order": "antiferromagnetic"}, "notes_on_the_results": {"notes": ["The conductivity would be 37% higher without four-phonon scattering, and 3% lower in the relaxation-time approximation.", "Our own correction for the longest sound waves, which phono3py's mesh samples poorly, gives 7% of the conductivity.", "The grains' walls are taken to scatter every phonon. The conductivity in grains includes 0.57 W/(m K) of tunnelling, which was calculated again with the walls' scattering added to the modes' widths.", "Tunnelling isn't calculated again for the mean values without four-phonon scattering and with one isotope of each element, but is held at 0.57 W/(m K).", "By the fitted force constants, the lowest optical mode at Γ is 21 cm⁻¹, with 100% of its kinetic energy on O (59% on O1 and 41% on O2); and the lowest mode of the waves that double the cell, at H, is 17 cm⁻¹, with 100% of its kinetic energy on O (59% on O1 and 41% on O2). Under 40 cm⁻¹ the fit can be off by tens of cm⁻¹, and can hide a weak instability. A mode can be low because its atoms are heavy, so these shares needn't show which atom is held most loosely. But a separate calculation by frozen waves gave 36 cm⁻¹ for the lowest optical mode at Γ and 29 cm⁻¹ for the lowest mode of the waves that double the cell. So at least one of the two calculations is off there, and the conductivity may be too.", "At 300 K its phonons are strongly damped. Heat then also shifts their frequencies, which is left out, and can change the value by a third or more.", "A separate calculation of its harmonic spectrum, by frozen waves, found no imaginary mode at its own wavevectors.", "The remaining notes are on the crystal's structure and ground state.", "The ground state's band edges weren't searched for again with spin–orbit coupling, so its gap with that may be too wide."], "on_the_method": {"known_error": "In our test of r²SCAN near 300 K on 7 crystals with such strongly damped phonons, it was typically a factor of 1.4 from the measured value, and mostly too low. None of those was a metal or a magnet, or held hydrogen."}}, "run_times": {"this_property": ["Drawing of randomly displaced supercells: 1 s on 4 vCPUs (AMD EPYC).", "r²SCAN single point, 20 runs (spin-polarised): from 3.2 min (120 atoms, 4 k-points) to 61 min (200 atoms, 4 k-points) on 16 vCPUs, summing to 6.3 h.", "r²SCAN single point, 2 runs (200 atoms, 2×2×2 k-mesh, spin-polarised): 43 to 55 min each on 32 vCPUs (Intel Xeon).", "PBEsol+U single point, 3 runs (40 atoms, spin-polarised): from 52 s (3×3×3 k-mesh) to 1.9 min (54 k-points) on 4 vCPUs (Intel Xeon), summing to 3.8 min.", "PBEsol+U search for the lowest filling of the orbitals (40 atoms, 4 k-points, spin-polarised, light settings): 37 s on 4 vCPUs (Intel Xeon).", "PBEsol+U relaxation (40 atoms, 3×3×3 k-mesh, spin-polarised, 4 steps): 55 s on 16 vCPUs (Intel Xeon).", "PBEsol+U single point with band energies, 2 runs (40 atoms, 54 k-points, spin-polarised): 60 s (bands at 27 k-points) and 62 s (bands at 20 k-points) on 16 vCPUs (Intel Xeon).", "PBEsol+U DFPT permittivity and Born charges with their ground state (40 atoms, 32 k-points, 32-point k-mesh for the field's response in a reduced basis, spin-polarised): 7.3 min on 16 vCPUs (Intel Xeon).", "phono3py and FourPhonon, phonon Boltzmann transport with three-phonon scattering and randomly sampled four-phonon processes, after a fit of force constants to given forces (20 atoms, 343 three-phonon q-points): 84 s on 16 vCPUs (AMD EPYC).", "Together these used 156 vCPU-hours."]}}